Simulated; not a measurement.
{"material": "amorphous SiO₂/largely crystalline HfO₂ with an oxide layer of 75% La and 25% Mg", "family": "dipole layers between amorphous silica and largely crystalline hafnia", "design": {"dopant": "La", "codopant": "Mg", "share": 25}, "added_cations_1e14_per_cm2": {"La": 5.44, "Mg": 1.81}, "method": "Learned potentials made this structure. NEP89 quenched the two films, and PET-MAD relaxed them, and then, with every mass set to 25 u, melted the middle of the stack at 5000 K, held it at 3200 K for 4.5 ps, cooled it to 1400 K in 9 ps and then to 100 K, and relaxed it. r²SCAN at 500 eV (PAW, Γ point, dipole correction) then relaxed it for up to 12 steps, towards 0.12 eV/Å. Atoms tagged 0 stayed where the potentials put them, and those tagged 2 moved as one body. The undoped stacks' and crystalline oxides' values were calculated beforehand in the DFT code, with the same PAW files. A threshold shift is the vacuum step of a blank, which is the same stack with a layer of HfO₂, less this stack's.", "check_against_measurements": "This method missed its check: for six elements, differences between mean shifts were 0.32 V off, where 0.25 was allowed and predicting no change gives 0.44. That supports a large change's direction, and not its size. The other quantities are unchecked.", "limits": "There is no silicon channel, gate metal or fixed charge, and the layer was put at the interface by hand. The potentials have no explicit long-range electrostatics. PET-MAD's energies favour large dipoles more than r²SCAN's do, so it probably exaggerates differences between layers. The slab's free faces can set its gap. The melt's height is fixed by an assumed volume for each oxide, which the added thickness mostly repeats.", "note": "This is one small glass. Its step scatters from glass to glass by 0.6 to 1.2 V, depending on the layer, so only the mean of many is a prediction. A state's shares are as the DFT code divides it among the atoms, and another division would give other shares.", "zero_of_the_shifts": "The blank only adds HfO₂ to HfO₂, which should shift nothing, yet its vacuum step lies 0.26 ± 0.05 V from that of the stack with no layer, for an unknown cause. So the zero of these shifts is unsure by about that much, and those from the blank were mostly more negative than the measured ones.", "threshold_shift_of_all_cells_V": {"mean": -0.544, "standard_error": 0.069, "cells": 126, "mean_from_the_stack_with_no_layer": -0.279}, "r2SCAN": {"vacuum_step_hafnia_less_silica_eV": -2.376, "slab_gap_eV": 3.604, "highest_filled_state_shares": {"Si": 0.04, "O": 0.95, "Hf": 0.0, "La": 0.0, "Mg": 0.01}, "lowest_empty_state_shares": {"Si": 0.01, "O": 0.39, "Hf": 0.28, "La": 0.32, "Mg": 0.0}, "threshold_shift_V": -0.026, "largest_force_left_eV_per_angstrom": 0.06, "dopants": {"La": {"effective_coordination_number": 4.71, "oxygen_bond_angstrom": 2.372, "share_of_its_oxygens_on_Si": 0.65, "share_of_its_oxygens_on_Hf": 0.48}, "Mg": {"effective_coordination_number": 4.51, "oxygen_bond_angstrom": 2.014, "share_of_its_oxygens_on_Si": 0.7, "share_of_its_oxygens_on_Hf": 0.5}}, "Si_O_Si_bridges": 38, "oxygens_on_one_Si": 20, "O_O_bonds": 0}, "structure_from_the_learned_potentials": {"cell_angstrom": [10.5, 10.5, 29.0], "elements": "Si O O O O O Si Si Si O O Si O O O O Si O Si O O Si Si O O O Si O O Si O O Si Si O Si O Si O O Si Si Si O O O O O Si O O O O O O O O O Si O O O Si O Si O Si O O O Si O Hf Hf Hf O O O O O O O O O O O O Hf Hf Hf O O Hf Hf Hf O Hf Hf O Hf Hf O O O O O Hf O O O Hf Hf O Hf O O O Hf O Hf O O O O O O O O Hf O O O O O O Hf Hf Hf O Hf O O O O La O O Mg La O O La La O O La O La Mg O O O O", "tags": "1110001011101001010110000001010001111000110010010101001010110110100101012222112221122111111211222121212111221111211122122111122222122121222111221111111111111111111", "positions_angstrom": [[10.265, 2.862, 12.379], [9.026, 5.323, 9.766], [4.926, 0.737, 10.109], [1.648, 9.165, 5.527], [3.771, 7.743, 5.149], [7.476, 1.032, 5.79], [0.593, 10.062, 16.359], [8.667, 5.42, 8.203], [8.47, 4.504, 16.878], [9.656, 0.344, 16.454], [4.253, 5.157, 13.838], [5.131, 8.196, 5.936], [1.33, 9.998, 12.298], [7.151, 5.95, 8.083], [3.136, 3.356, 7.092], [7.172, 1.288, 12.761], [9.757, 3.975, 6.181], [10.315, 1.943, 13.708], [4.71, 3.02, 7.065], [6.404, 2.857, 10.852], [1.941, 4.183, 9.37], [0.182, 9.459, 6.143], [2.316, 7.725, 5.846], [6.136, 0.165, 7.812], [9.752, 8.157, 5.806], [8.655, 4.036, 7.37], [6.038, 0.501, 6.253], [3.723, 2.823, 10.942], [9.465, 2.635, 5.376], [2.394, 3.743, 10.873], [4.958, 1.707, 6.127], [1.26, 6.576, 5.426], [10.224, 6.617, 5.991], [5.048, 2.349, 10.136], [8.205, 9.511, 14.326], [7.569, 1.773, 11.29], [2.506, 7.171, 13.01], [5.891, 5.716, 7.095], [1.317, 1.88, 8.394], [0.708, 3.971, 6.898], [6.16, 10.4, 9.431], [3.683, 6.038, 12.632], [0.189, 0.71, 8.553], [9.818, 6.382, 7.562], [9.116, 9.586, 11.855], [0.458, 9.828, 7.719], [9.933, 0.17, 5.427], [7.485, 0.616, 10.106], [9.016, 1.282, 6.144], [1.232, 2.842, 11.582], [6.062, 6.858, 5.92], [0.074, 0.304, 10.098], [9.345, 1.273, 7.764], [4.539, 5.926, 7.986], [3.493, 7.65, 9.779], [2.402, 7.455, 7.456], [6.272, 4.649, 19.601], [9.585, 5.311, 5.253], [0.112, 9.658, 11.244], [2.715, 5.125, 11.63], [4.741, 8.423, 7.507], [4.047, 9.357, 11.946], [8.126, 8.804, 12.87], [5.104, 2.772, 8.609], [5.307, 8.424, 11.478], [5.697, 9.625, 5.43], [1.774, 3.389, 7.963], [10.208, 4.384, 12.969], [5.662, 4.224, 6.495], [4.888, 6.868, 11.872], [3.788, 7.325, 8.262], [5.961, 8.888, 10.021], [4.415, 4.594, 23.411], [7.915, 9.847, 23.429], [6.164, 1.93, 22.314], [7.915, 0.815, 22.037], [1.074, 10.361, 17.925], [9.247, 10.057, 19.45], [6.166, 8.552, 23.798], [4.416, 3.341, 21.826], [7.918, 8.596, 21.844], [6.15, 7.437, 20.196], [6.008, 1.981, 16.046], [6.162, 5.742, 23.844], [6.161, 0.496, 23.85], [5.849, 7.113, 16.179], [6.042, 2.149, 20.159], [2.735, 6.346, 18.602], [4.61, 8.909, 19.808], [6.137, 6.231, 18.251], [2.845, 4.762, 20.044], [4.415, 0.814, 22.029], [7.747, 3.204, 19.76], [1.158, 3.623, 19.748], [4.414, 9.849, 23.426], [0.914, 0.815, 22.03], [0.914, 4.596, 23.416], [5.958, 0.915, 17.826], [4.417, 8.594, 21.842], [4.637, 8.672, 16.476], [7.913, 4.594, 23.414], [9.739, 2.418, 20.099], [2.664, 0.498, 23.847], [0.927, 2.488, 18.013], [6.301, 9.93, 19.393], [0.939, 5.399, 18.606], [2.666, 7.184, 22.323], [9.661, 3.302, 23.79], [4.388, 2.324, 18.064], [6.885, 4.84, 16.816], [4.444, 3.554, 19.692], [2.599, 1.364, 17.455], [9.668, 8.555, 23.8], [8.017, 8.587, 19.786], [8.785, 4.448, 18.511], [2.875, 7.611, 20.1], [7.915, 6.07, 22.031], [9.664, 1.933, 22.318], [4.674, 7.645, 18.301], [9.666, 7.186, 22.324], [2.666, 5.743, 23.844], [3.567, 8.961, 14.816], [2.797, 2.678, 15.94], [9.455, 7.241, 20.205], [2.645, 2.226, 20.047], [2.666, 3.303, 23.782], [0.91, 3.342, 21.832], [9.666, 0.498, 23.851], [2.665, 1.932, 22.312], [7.914, 3.343, 21.829], [4.013, 10.232, 17.988], [9.664, 5.743, 23.844], [0.916, 6.067, 22.03], [1.679, 5.628, 15.244], [0.915, 8.593, 21.842], [9.809, 1.056, 18.433], [0.914, 9.849, 23.425], [6.165, 7.185, 22.322], [6.163, 3.3, 23.783], [1.976, 7.491, 15.021], [6.283, 9.858, 16.554], [4.301, 5.094, 17.989], [4.416, 6.068, 22.026], [2.665, 8.555, 23.796], [7.963, 1.284, 14.843], [8.666, 7.288, 13.145], [8.935, 3.221, 16.057], [9.681, 6.256, 18.547], [0.642, 3.706, 15.281], [0.546, 8.176, 10.755], [1.828, 0.36, 15.657], [3.059, 0.272, 13.421], [4.722, 3.991, 15.792], [2.747, 7.506, 16.862], [9.049, 2.493, 11.351], [8.095, 7.679, 15.686], [9.395, 5.768, 16.435], [9.996, 6.176, 11.493], [2.475, 8.3, 11.229], [0.366, 8.581, 15.721], [7.884, 7.357, 18.101], [7.848, 1.749, 18.272], [6.569, 8.75, 12.469]]}, "structure_after_r2SCAN": {"cell_angstrom": [10.5, 10.5, 29.0], "elements": "Si O O O O O Si Si Si O O Si O O O O Si O Si O O Si Si O O O Si O O Si O O Si Si O Si O Si O O Si Si Si O O O O O Si O O O O O O O O O Si O O O Si O Si O Si O O O Si O Hf Hf Hf O O O O O O O O O O O O Hf Hf Hf O O Hf Hf Hf O Hf Hf O Hf Hf O O O O O Hf O O O Hf Hf O Hf O O O Hf O Hf O O O O O O O O Hf O O O O O O Hf Hf Hf O Hf O O O O La O O Mg La O O La La O O La O La Mg O O O O", "tags": "1110001011101001010110000001010001111000110010010101001010110110100101012222112221122111111211222121212111221111211122122111122222122121222111221111111111111111111", "positions_angstrom": [[10.313, 2.859, 12.318], [9.034, 5.278, 9.756], [4.989, 0.743, 10.13], [1.648, 9.165, 5.527], [3.771, 7.743, 5.149], [7.476, 1.032, 5.79], [0.705, 10.143, 16.252], [8.667, 5.42, 8.203], [8.678, 4.591, 16.795], [9.764, 0.406, 16.376], [4.365, 5.16, 13.734], [5.131, 8.196, 5.936], [1.393, 9.987, 12.256], [7.151, 5.95, 8.083], [3.136, 3.356, 7.092], [7.255, 1.29, 12.707], [9.757, 3.975, 6.181], [10.342, 1.953, 13.648], [4.71, 3.02, 7.065], [6.465, 2.872, 10.825], [1.964, 4.182, 9.37], [0.182, 9.459, 6.143], [2.316, 7.725, 5.846], [6.136, 0.165, 7.812], [9.752, 8.157, 5.806], [8.655, 4.036, 7.37], [6.038, 0.501, 6.253], [3.784, 2.828, 10.953], [9.465, 2.635, 5.376], [2.448, 3.737, 10.857], [4.958, 1.707, 6.127], [1.26, 6.576, 5.426], [10.224, 6.617, 5.991], [5.102, 2.355, 10.131], [8.278, 9.502, 14.274], [7.634, 1.779, 11.232], [2.625, 7.197, 12.953], [5.891, 5.716, 7.095], [1.317, 1.88, 8.394], [0.708, 3.971, 6.898], [6.206, 10.406, 9.416], [3.766, 6.048, 12.55], [0.189, 0.71, 8.553], [9.818, 6.382, 7.562], [9.169, 9.621, 11.805], [0.458, 9.828, 7.719], [9.933, 0.17, 5.427], [7.542, 0.621, 10.06], [9.016, 1.282, 6.144], [1.309, 2.821, 11.579], [6.062, 6.858, 5.92], [0.121, 0.325, 10.097], [9.345, 1.273, 7.764], [4.539, 5.926, 7.986], [3.518, 7.653, 9.779], [2.402, 7.455, 7.456], [6.452, 4.786, 19.463], [9.585, 5.311, 5.253], [0.168, 9.662, 11.212], [2.752, 5.127, 11.605], [4.741, 8.423, 7.507], [4.146, 9.351, 11.898], [8.202, 8.817, 12.809], [5.104, 2.772, 8.609], [5.385, 8.405, 11.416], [5.697, 9.625, 5.43], [1.774, 3.389, 7.963], [10.266, 4.388, 12.893], [5.662, 4.224, 6.495], [4.98, 6.844, 11.783], [3.788, 7.325, 8.262], [6.025, 8.882, 9.967], [4.588, 4.812, 23.301], [8.088, 10.064, 23.319], [6.338, 2.147, 22.204], [8.088, 1.032, 21.927], [1.215, 10.47, 17.804], [9.407, 10.233, 19.368], [6.339, 8.77, 23.688], [4.589, 3.558, 21.716], [8.091, 8.813, 21.734], [6.328, 7.609, 20.09], [6.204, 2.178, 15.975], [6.336, 5.959, 23.734], [6.334, 0.713, 23.74], [5.958, 7.218, 16.09], [6.193, 2.32, 20.066], [2.907, 6.491, 18.528], [4.769, 9.076, 19.685], [6.309, 6.383, 18.141], [3.017, 4.92, 19.946], [4.588, 1.031, 21.919], [7.912, 3.342, 19.652], [1.327, 3.773, 19.639], [4.587, 10.066, 23.316], [1.087, 1.032, 21.92], [1.088, 4.813, 23.306], [6.088, 1.07, 17.704], [4.59, 8.811, 21.732], [4.764, 8.792, 16.376], [8.086, 4.811, 23.304], [9.919, 2.576, 19.991], [2.838, 0.716, 23.737], [1.134, 2.617, 17.898], [6.467, 10.082, 19.254], [1.104, 5.555, 18.536], [2.839, 7.401, 22.213], [9.834, 3.52, 23.68], [4.498, 2.454, 17.957], [7.116, 5.024, 16.669], [4.607, 3.708, 19.568], [2.737, 1.459, 17.282], [9.841, 8.772, 23.69], [8.179, 8.752, 19.664], [8.958, 4.597, 18.43], [3.054, 7.782, 20.01], [8.088, 6.287, 21.921], [9.837, 2.15, 22.208], [4.837, 7.787, 18.209], [9.839, 7.403, 22.214], [2.84, 5.96, 23.734], [3.665, 9.042, 14.737], [2.987, 2.719, 15.744], [9.625, 7.423, 20.095], [2.818, 2.411, 20.004], [2.839, 3.52, 23.672], [1.083, 3.559, 21.722], [9.839, 0.715, 23.741], [2.838, 2.149, 22.202], [8.087, 3.56, 21.719], [4.14, 10.357, 17.892], [9.838, 5.96, 23.734], [1.089, 6.284, 21.92], [1.864, 5.682, 15.188], [1.088, 8.81, 21.732], [9.962, 1.203, 18.315], [1.088, 10.066, 23.315], [6.338, 7.402, 22.212], [6.336, 3.518, 23.673], [2.102, 7.556, 14.951], [6.346, 10.048, 16.404], [4.473, 5.236, 17.905], [4.589, 6.285, 21.916], [2.838, 8.772, 23.686], [8.092, 1.306, 14.782], [8.788, 7.31, 13.073], [9.143, 3.261, 16.048], [9.855, 6.417, 18.437], [0.803, 3.758, 15.148], [0.6, 8.19, 10.711], [1.903, 0.463, 15.514], [3.154, 0.351, 13.28], [4.888, 4.114, 15.704], [2.897, 7.6, 16.777], [9.118, 2.492, 11.274], [8.218, 7.593, 15.521], [9.633, 5.822, 16.32], [10.072, 6.178, 11.405], [2.526, 8.346, 11.213], [0.498, 8.65, 15.642], [8.059, 7.507, 17.98], [7.992, 1.878, 18.186], [6.656, 8.708, 12.404]]}, "run_times": ["melt and quench of 2 cells with the learned potential PET-MAD, 64 runs (163 atoms): 2,056 to 5,463 s each on 4 vCPUs (AMD EPYC, Intel Xeon).", "r²SCAN relaxation, 126 runs (163 atoms): 130 to 1,142 s each on 16 vCPUs (AMD EPYC, Intel Xeon).", "HSE06 single point, 4 runs (163 atoms): 418 to 1,018 s each on 16 vCPUs (AMD EPYC, Intel Xeon)."]}